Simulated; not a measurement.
{"formula": "Mg2Rh3Ge", "space_group": "P-3m1", "property": "optical response and colour of a metal", "method": {"name": "r²SCAN", "program": "dft", "known_error": "In our tests on 21 metals, its reflectance near 633 nm missed the measured one by 4 percentage points in the median, but by 19 to 28 in copper, TiN and AuAl₂, and in an earlier test by 38 in VN."}, "notes": ["The spectrum is that of independent particles, without local fields or spin–orbit coupling. The free electrons' damping isn't calculated, but taken as 0.1 eV. The transitions between bands are smeared by 0.1 eV, and their lifetimes, which would smooth peaks and dips, are left out.", "A reflectance is a flat surface's at normal incidence, and the colour is that of its mirror reflection in daylight. They and ε are means over polarisations. The film is free-standing and has that mean ε, and the sunlight is AM1.5G. The sphere is far smaller than the wavelength, and a value for a range is a mean over photon energy.", "The lowest plasmon is taken as the first energy at which ε₁ rises through zero with an ε₂ under 2, or under 5 if that zero is sharp. The strongest peak of energy loss can lie far higher. Over 8 eV ε₁ often grazes zero, so the plasmon can be many eV wide, and another zero could have counted. Its energy hasn't been tested against measurement."], "values": {"unscreened_plasma_energy_of_free_electrons_eV": 4.64, "least_unscreened_plasma_energy_over_polarisations_eV": 3.93, "polarisation_of_plasmon_and_onset": "across c", "lowest_plasmon_eV": 18.74, "interband_onset_eV": null, "reflectance_percent": {"450 nm": 51, "550 nm": 50, "633 nm": 52, "650 nm": 53}, "permittivity_at_633_nm": {"ε1": 0.0, "ε2": 18}, "interband_ε2": {"0.5 eV": 29, "0.75 eV": 29, "1 eV": 24, "1.25 eV": 23, "1.5 eV": 22, "2 eV": 17, "3 eV": 12, "5 eV": 7.4}, "colour_CIELAB": {"L*": 76, "a*": 1, "b*": 0, "C*": 1}, "sunlight_absorbed_by_an_opaque_piece_percent": 44, "daylight_through_a_10_nm_film_percent": 27, "width_of_hyperbolic_range_eV": 0.0, "absorption_of_a_small_sphere_in_water_um2_per_um3": {"400 to 700 nm": 17, "700 to 1350 nm": 6.1}, "mean_interband_ε2_from_800_to_2500_nm": 26}, "structure": {"cell": {"a": 4.307, "c": 5.247}, "sites": [["Mg", "2d", "1/3", "2/3", 0.1565], ["Rh", "1a", 0, 0, 0], ["Rh", "2d", "1/3", "2/3", 0.652], ["Ge", "1b", 0, 0, 0.5]], "relaxed_in": "r²SCAN", "starting_structure": "a calculated one from the Open Quantum Materials Database"}, "ground_state": {"method": "r²SCAN", "program": "dft", "energy_above_hull_meV_per_atom": 0, "magnetic_order": "none"}, "notes_on_the_results": {"notes": ["The free electrons' plasma energy is 4.64 eV (5.0 across c and 3.9 along c). The plasmon is given for light polarised across c, where the crystal conducts best. That polarisation's ε₁ first rises through zero at 1.20 eV, but with an ε₂ of 22 that is too damped to count as a plasmon. The lowest zero that is sharp, or has little loss, is the plasmon at 18.74 eV.", "Up to 8 eV, the mean ε₂ of the transitions between bands has local peaks of 36 at 0.6 eV and 8.3 at 5.3 eV. For light polarised across c, the ε₂ of the transitions between bands is already over 1 at 0.3 eV, the lowest energy that is looked at, so no onset is given. A clear window, in which it stays under 1 just above the plasmon, is looked for only where the plasmon lies under 5 eV.", "At 633 nm, by axis, ε is 1.5 + 18i across c and −3.0 + 18i along c. Depending on the polarisation, it reflects 50% across c and 55% along c, a contrast of 5 points.", "Between 0.5 and 5 eV, a small sphere of it in water absorbs with its most prominent peak at 4.12 eV, where its cross-section for each volume is 56 μm² per μm³ and ε is −0.51 + 6.1i for the polarisation that absorbs most. The sphere's plasmon needs ε₁ near −3.5 and a small ε₂.", "From 1.20 eV to 2.48 eV, ε₁ is negative for one polarisation and positive for another, and that is the widest of several such stretches. But to count as hyperbolic it has to be larger in size than ε₂ in both, and no such range is 0.05 eV wide. Within that stretch it comes nearest at 2.00 eV, where ε is 1.5 + 18i across c and −2.9 + 17i along c."]}, "run_times": {"this_property": ["r²SCAN single point with independent-particle optics (6 atoms, 900 k-points, 85 bands, k·p interpolation between the k-points): 57 s on 4 vCPUs (AMD EPYC)."]}}